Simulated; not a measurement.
{"formula": "Er3CuSiS7", "space_group": "P6_3", "property": "elastic stiffness", "method": {"name": "r²SCAN, from the stresses under strains of about 1% with the atoms relaxed, at 0 K", "program": "our DFT code", "known_error": "In our tests of r²SCAN on semiconductors and insulators without moments, the bulk modulus was typically 6% from the measured one (167 crystals), and the shear modulus 4%, mostly too high (57)."}, "notes": ["The constants are the independent ones, in Voigt's notation, with x along a and y in the plane of a and b.", "The first three moduli are a polycrystal's, as Hill's means of Reuss's and Voigt's bounds, and they give the sound speeds and the Debye temperature. The hydrostatic bulk modulus is a single crystal's, in the limit of zero pressure. The minimum conductivity is Cahill's estimate of what vibrations alone would carry in the same solid fully disordered, at high temperature, and isn't the crystal's.", "An elastically stable crystal can still have unstable vibrations.", "With 4f held in the core, any softening from those electrons' order or their response to a strain is left out. In our tests on 19 such crystals of trivalent lanthanides, eight of them elements, the bulk modulus was typically 4% from the measured one.", "The remaining notes are on the crystal's structure and ground state.", "Er is calculated as trivalent, with its 4f electrons held in the core, so their moment and levels are left out. Its PAW file is pslibrary's, regenerated with an added f projector that was set by agreement with VASP.", "r²SCAN puts Cu's and Ag's filled d levels too high, so such a compound's gap is typically 0.6 to 1.1 eV too narrow, and can close."], "structure": {"cell": {"a": 9.769, "c": 5.693}, "sites": [["Er", "6c", 0.1323, 0.358, 0], ["Cu", "2a", 0, 0, 0.4436], ["Si", "2b", "1/3", "2/3", 0.5891], ["S", "2b", "1/3", "2/3", 0.2196], ["S", "6c", 0.0982, 0.259, 0.4634], ["S", "6c", 0.1048, 0.581, 0.7393]], "relaxed_in": "r²SCAN", "starting_structure": "a calculated one from the Materials Project"}, "values": {"bulk_modulus_GPa": 74.1, "shear_modulus_GPa": 37.2, "young_modulus_GPa": 95.5, "poisson_ratio": 0.29, "elastically_stable": true, "elastic_constants_GPa": {"C11": 140, "C12": 45.0, "C13": 58.2, "C33": 81.7, "C44": 42.1}, "density_g_per_cm3": 5.77, "hydrostatic_bulk_modulus_GPa": 72.1, "bulk_modulus_bounds_GPa": [72.1, 76.1], "shear_modulus_bounds_GPa": [34.6, 39.7], "universal_anisotropy_index": 0.78, "bulk_over_shear_modulus": 1.99, "young_moduli_along_x_y_z_GPa": [98.4, 98.4, 45.1], "linear_compressibilities_along_x_y_z_per_TPa": [2.82, 2.82, 8.23], "longitudinal_sound_speed_km_per_s": 4.63, "transverse_sound_speed_km_per_s": 2.54, "mean_sound_speed_km_per_s": 2.83, "debye_temperature_K": 312, "minimum_lattice_thermal_conductivity_W_per_m_K": 0.74}, "measured": ["Measured: density 5.785 g/cm³ (hexagonal, calculated from X-ray cell)."], "ground_state": {"method": "r²SCAN", "program": "our DFT code", "energy_above_hull_meV_per_atom": 0, "magnetic_order_without_4f_moments": "none"}, "run_times": {"this_property": ["Our DFT code, r²SCAN relaxation in a fixed cell for the elastic constants, 5 runs (24 atoms, 45 k-points): from 18 s (2 steps) to 60 s (5 steps) on 16 vCPUs (AMD EPYC), summing to 3.3 min."]}}